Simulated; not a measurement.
{"property": "core-level binding energies and their shifts (XPS)", "surface": "bare 4H-SiC(11-20)", "species": "MeOH (methanol), after a reaction on the surface. It is split into CH3O (bonded to the surface's Si) and H (bonded to the surface's C). Within the adsorbate 1 O–H bond opened.", "structure_from": "r²SCAN+rVV10 in our DFT code relaxed it, after a search with a learned potential. That search was for the whole adsorbate and met this product on the way, so other products may lie lower, and the barrier to it wasn't calculated. In that functional it lies at -3.48 eV from the clean slab and the free adsorbate.", "series": ["Core levels of the products of the adsorption of water and the alcohols, ROH, on bare 4H-SiC(11-20), changing the group R", "Core levels of the products of the adsorption of MeOH on the bare nonpolar faces of hexagonal semiconductors, changing the compound"], "slab": "The slab was cut from the bulk crystal, with 7 atomic layers and a bare, relaxed back. The lowest 3 are held. The best arrangements from annealing with the learned potential PET-MAD-S were at most 0.01 eV lower in DFT. Here its cell has 56 Si, 57 C, O and 4 H in all, on 1.07 nm², which makes 0.93 of the added species per nm².", "definition": "A binding energy is the energy that takes one electron out of that atom's core shell, with the other electrons relaxed and the nuclei held, as in the main line of an X-ray photoelectron spectrum (XPS). It counts from the clean face's vacuum level, with the substrate's own lines held where they are on the clean face, as spectra are aligned in practice. A measured spectrum counts from the sample's Fermi level, and so lies several eV lower, so it's the distances between the lines here, the substrate's included, that compare with one. A shift is this line less the other, so that a positive one is a higher binding energy. Its initial-state part is the change in the depth of the shell's Kohn–Sham level without a hole, and its final-state part is the rest, which is negative where the hole is better screened. Satellites, multiplets and vibrations are left out.", "method": "Plane-wave PAW DFT in VASP 6.6.1, in r²SCAN, HSE06 and PBEsol, all on that one structure, with a cutoff of 450 eV, real-space projectors, Gaussian smearing of 0.05 eV, a shifted 2×2 mesh, and the Coulomb kernel cut off across the vacuum. The PAW files are Si_GW, C, O and H. Each energy is the difference of two self-consistent total energies, with and without the hole (ΔSCF). The hole is spherical and has no spin, and the rest of the core is frozen. The runs have no spin. The electron leaves the slab. Our own classical correction turns the thin slab, with a hole in every cell, into a thick solid with one hole. It treats the hole as a charge in a layered dielectric (after Komsa and Pasquarello, Phys. Rev. Lett. 110, 095505, 2013), whose permittivity is the slab's own answer to a field in r²SCAN. With a hole the bands' fillings are held, with few or no empty bands, so VASP's warnings of too few bands and of their order are expected. The energy is minimised until a step gains under 3 meV, or for at most 16 steps (twice, if those still gain over 30), in PBEsol from the ground state's orbitals, and then in each other functional from the last one's. That aims at the state which grows out of the ground state, though where the hole pulls an empty level down, electrons can drift into it. HSE06 took one point of that mesh, plus r²SCAN's change from there to the whole mesh. Charges are Bader's, from critic2, and count the hole's own. They're only a rough guide to a shift, since a hole makes its atom's basin swell, and the border between two atoms of one element moves easily. So a species' gain of Bader electrons overstates what the hole draws from the slab, most of all where its atom is bonded to the surface. A bond here is a distance within about 0.4 Å of the sum of two covalent radii.", "scale": "The calculation gives only differences, so each functional is made to match one measured line of each element, which no shift depends on: O 1s at 539.9 eV in H2O gas (as given by Ozaki et al., 2016); C 1s at 290.84 eV in CH4 gas (as given by Wang and Chong, 2025); Si 2p3/2 at 107.1 eV in SiH4 gas (our estimate from the 107.3 eV that Ozaki et al., 2016 give for Si 2p, which we take for the doublet's centre).", "known_errors": "Our lab check was on bare and ended faces of Si, Ge, diamond and SiC, small organic molecules on Si and Ge, and bare III–V faces. r²SCAN missed 31 measured shifts between two lines of one element in one sample by 0.12 eV on average, or 25% of their mean size (HSE06 by 0.12 eV and PBEsol by 0.14 eV), and by 0.6 at most, and had the right sign in 24 of the 25 of 0.2 eV or more. It missed 6 distances between lines of unlike elements by 0.17 eV on average, or 0.06% (HSE06 by 0.16 eV and PBEsol by 0.24 eV), and by 0.3 at most. In a change of those from one species or surface to another it missed by 0.23 eV, or 25% of the changes' mean size. That met our own marks. On the molecules by which we chose the PAW files, r²SCAN's shifts differed on average from those of all-electron PySCF, whose whole core relaxes, by 0.03 eV for O (2%; 8 molecules; 0.05 eV in the final-state part alone), 0.05 eV for C (1%; 10 molecules; 0.03 eV in the final-state part alone) and 0.18 eV for Si (7%; 6 molecules; 0.11 eV in the final-state part alone). In tests on a few insulators and semiconductors, a line moved by 0.03 eV on average and 0.16 at most with the holes twice as far apart, at the same coverage (21 holes, in PBEsol); by 0.03 eV on average and 0.10 at most with a thicker slab (9 holes, in PBEsol); by 0.01 eV on average and 0.08 at most with a finer k-mesh (15 holes, in PBEsol); by 0.03 eV on average and 0.13 at most with a cutoff of 600 eV and exact projectors (9 holes, in r²SCAN). Between our thin slabs of one compound, the distance of the substrate's own lines from each other varies by up to about 0.4 eV (0.7 in SrTiO₃). No shift of a surface species from a free molecule was checked against measurements, and such a one also has the error of the face's vacuum level. The lines are for this coverage, and include the field of the species in the other cells. In three PBEsol tests outside metals, a quarter of the coverage moved a line by 0.14 to 0.37 eV, or 14 to 27% of the species' change to the vacuum level. A line also depends on its structure: bonds 0.02 Å shorter moved one molecule's Hf 4f by 0.22 eV.", "substrate": {"about": "Its own lines are of a hole on one atom near the clean slab's middle, which is only 5 Å under its outermost atoms, moved by their initial-state shifts to the mean of that element's atoms there.", "binding_energy_eV": {"Si 2p3/2": {"r²SCAN": 105.53, "HSE06": 105.56, "PBEsol": 105.57}, "C 1s": {"r²SCAN": 287.81, "HSE06": 287.9, "PBEsol": 288.1}}, "standard_deviation_of_those_atoms'_levels_in_r²SCAN_eV": {"Si": 0.1, "C": 0.08}, "electronic_permittivity_in_the_slab's_middle_in_r²SCAN": 7.5, "change_of_the_vacuum_level_from_the_clean_face's_in_r²SCAN_eV": -0.34}, "lines": [{"line": "O 1s", "atom": "O1", "which_is": "O in CH3O, bonded to C, and to Si of the surface", "atoms_like_it_with_itself": 1, "bond_lengths_ang": {"C": [1.42], "surface Si": [1.65]}, "height_over_the_clean_face's_outermost_heavy_atom_ang": 1.4, "binding_energy_eV": {"r²SCAN": 536.65, "HSE06": 536.57, "PBEsol": 536.77}, "shifts": [{"from": "free MeOH's O bonded to H and C", "eV": {"r²SCAN": -2.46, "HSE06": -2.53, "PBEsol": -2.41}, "initial-state_part_in_r²SCAN_eV": 0.25, "final-state_part_in_r²SCAN_eV": -2.71}], "in_r²SCAN": {"bader_charge_without_and_with_the_hole_e": [-1.4, -0.8], "species'_gain_of_bader_electrons_with_the_hole": 0.2, "correction_for_the_hole's_images_already_included_eV": 3.14}}, {"line": "C 1s", "atom": "C2", "which_is": "C in CH3O, bonded to 3 H and O", "atoms_like_it_with_itself": 1, "bond_lengths_ang": {"H": [1.09, 1.09, 1.1], "O": [1.42]}, "height_over_the_clean_face's_outermost_heavy_atom_ang": 2.3, "binding_energy_eV": {"r²SCAN": 291.08, "HSE06": 291.08, "PBEsol": 291.03}, "shifts": [{"from": "the substrate's own line", "eV": {"r²SCAN": 3.27, "HSE06": 3.18, "PBEsol": 2.93}, "initial-state_part_in_r²SCAN_eV": 1.35, "final-state_part_in_r²SCAN_eV": 1.92}, {"from": "free MeOH's C bonded to 3 H and O", "eV": {"r²SCAN": -1.42, "HSE06": -1.45, "PBEsol": -1.45}, "initial-state_part_in_r²SCAN_eV": 0.47, "final-state_part_in_r²SCAN_eV": -1.89}], "in_r²SCAN": {"bader_charge_without_and_with_the_hole_e": [0.46, -0.56], "species'_gain_of_bader_electrons_with_the_hole": 0.16, "correction_for_the_hole's_images_already_included_eV": 3.34}}, {"line": "Si 2p3/2", "atom": "Si3", "which_is": "surface Si bonded to 3 C, and to O of the species", "atoms_like_it_with_itself": 1, "bond_lengths_ang": {"C": [1.82, 1.83, 1.95], "species O": [1.65]}, "height_over_the_clean_face's_outermost_heavy_atom_ang": 0.0, "binding_energy_eV": {"r²SCAN": 105.36, "HSE06": 105.37, "PBEsol": 105.37}, "shifts": [{"from": "the substrate's own line", "eV": {"r²SCAN": -0.18, "HSE06": -0.2, "PBEsol": -0.2}, "initial-state_part_in_r²SCAN_eV": -0.54, "final-state_part_in_r²SCAN_eV": 0.36}], "in_r²SCAN": {"bader_charge_without_and_with_the_hole_e": [2.9, 2.26], "correction_for_the_hole's_images_already_included_eV": 2.86}}, {"line": "C 1s", "atom": "C4", "which_is": "surface C bonded to H and 3 Si", "atoms_like_it_with_itself": 1, "bond_lengths_ang": {"H": [1.09], "Si": [1.82, 1.85, 1.98]}, "height_over_the_clean_face's_outermost_heavy_atom_ang": 0.0, "binding_energy_eV": {"r²SCAN": 288.82, "HSE06": 288.9, "PBEsol": 288.98}, "shifts": [{"from": "the substrate's own line", "eV": {"r²SCAN": 1.01, "HSE06": 1.01, "PBEsol": 0.88}, "initial-state_part_in_r²SCAN_eV": 0.75, "final-state_part_in_r²SCAN_eV": 0.26}], "in_r²SCAN": {"bader_charge_without_and_with_the_hole_e": [-2.15, -2.06], "correction_for_the_hole's_images_already_included_eV": 2.8}}], "agreement_of_the_functionals": {"shifts_whose_sign_they_agree_on": 5, "shifts_whose_sign_they_disagree_on": 0, "their_mean_span": "0.13 eV, or 8% of the shifts' mean size"}, "clean_face's_top_atoms'_binding_energies_in_r²SCAN_eV": ["C bonded to 3 Si, 0.0 Å deep: 287.25", "Si bonded to 3 C, 0.3 Å deep: 105.29", "Si bonded to 4 C, 1.5 Å deep: 105.42", "C bonded to 4 Si, 1.5 Å deep: 287.97"], "structure": {"about": "In Å, with z along the outward normal. The atoms with lines are numbered, and the rest of the species and the slab's nearest atoms follow.", "cell_ang": [[10.652, 0.0, 0.0], [0.0, 10.068, 0.0], [0.0, 0.0, 23.0]], "atoms": ["O1 0.00 0.00 0.00", "C2 -0.73 -0.76 0.95", "Si3 0.74 -0.62 -1.34", "C4 0.74 2.67 -1.37", "H -0.94 -0.12 1.81", "H -1.69 -1.08 0.53", "H -0.16 -1.63 1.28", "H 0.19 2.27 -0.52", "Si 0.52 4.46 -1.63", "C 0.69 -2.43 -1.40", "C 2.40 0.12 -1.51", "Si 2.36 1.84 -1.63", "C -0.19 0.07 -2.92", "Si -0.21 1.93 -2.95", "C -2.92 0.14 -1.51", "Si 1.55 -3.05 -2.89", "C 1.58 5.12 -2.96", "Si 3.33 -0.54 -2.92", "Si -0.89 -3.17 -1.65", "C 3.36 2.62 -2.96", "C -1.09 5.16 -1.45", "C 0.69 2.59 -4.49", "C -1.95 2.61 -2.94", "Si -1.95 -0.54 -2.92", "Si 0.69 -0.56 -4.47", "Si 3.34 4.50 -2.93", "C 3.32 -2.42 -2.96", "Si -4.49 -0.67 -1.64"]}, "run_times": ["the ground state of a slab in VASP, in PBEsol and then r²SCAN, with its answer to a field (118 atoms): 627 s on 16 vCPUs (Intel Xeon).", "the ground state of a slab in VASP, in PBEsol and then r²SCAN and then HSE06 (118 atoms): 1,097 s on 16 vCPUs (AMD EPYC).", "a core hole of a slab in VASP, in PBEsol and then r²SCAN, 4 runs (118 atoms): 269 to 332 s each on 16 vCPUs (AMD EPYC, Intel Xeon).", "a core hole of a slab in VASP, in PBEsol and then r²SCAN and then HSE06, 4 runs (118 atoms): 530 to 772 s each on 16 vCPUs (AMD EPYC, Intel Xeon)."]}